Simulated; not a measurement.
{"formula": "Co2Fe3Sn(PO4)6", "space_group": "P1", "property": "relaxed structure and formation energy", "method": {"name": "r²SCAN+U (U = 2.3 eV on Co and 2.5 eV on Fe)", "program": "dft", "known_error": "On oxides and halides with a U in our tests, it missed measured formation enthalpies by 0.03 eV per atom and volumes by 1% on average. Its competing phases and elements may have used any of our builds. Put on one zero, their energies agreed within 0.13 meV per atom in nine of ten, but about one magnetic run in fifty ended in another state."}, "notes": ["A learned potential took the relaxation's first steps, and DFT finished it. No distortion of lower symmetry was looked for, except any that an order of spins or orbitals brings, so the crystal may be unstable against one.", "The values with spin–orbit coupling rest on a further run, with no atom moved and the spins started along c. All the others leave it out.", "The hull is built from a list of measured and predicted phases of these elements, in the same method. Most of those were relaxed by a learned potential and then loosely by DFT, which in a few left the potential's cell as it was.", "The energies of the metals with a U, and of O₂, F₂ and Cl₂, each have a shift that is fitted to measured formation enthalpies.", "The states at the Fermi level are averaged over about 0.1 eV.", "A label such as Co1 counts that element's sites, in the structure's order.", "The formation energy is relative to Co's fitted energy, Fe's fitted energy, grey Sn, black P (measured enthalpies usually start from red P or else from white P, which lies higher) and O₂'s fitted energy.", "r²SCAN+U can choose the wrong magnetic order, or give one to a crystal that really has none.", "With a U, an order of the d orbitals can distort a crystal far more than it really does."], "caution": "Some of these results are doubtful; see the notes after them.", "structure": {"cell": {"a": 8.433, "b": 8.455, "c": 8.469, "alpha": 61.03, "beta": 61.09, "gamma": 61.21}, "sites": [["Co", "1a", 0, 0, 0], ["Co", "1a", 0.4946, 0.4952, 0.4966], ["Fe", "1a", 0.1445, 0.147, 0.1449], ["Fe", "1a", 0.353, 0.3553, 0.354], ["Fe", "1a", 0.8541, 0.8558, 0.8533], ["Sn", "1a", 0.6424, 0.6426, 0.6405], ["P", "1a", 0.0466, 0.4504, 0.7514], ["P", "1a", 0.2453, 0.957, 0.546], ["P", "1a", 0.449, 0.7521, 0.0464], ["P", "1a", 0.5467, 0.2464, 0.9568], ["P", "1a", 0.7508, 0.0502, 0.4494], ["P", "1a", 0.9569, 0.5486, 0.2448], ["O", "1a", 0.0004, 0.3933, 0.1751], ["O", "1a", 0.0609, 0.2518, 0.9092], ["O", "1a", 0.089, 0.941, 0.7455], ["O", "1a", 0.1075, 0.5087, 0.3193], ["O", "1a", 0.1761, 0.9976, 0.3913], ["O", "1a", 0.2426, 0.439, 0.592], ["O", "1a", 0.2488, 0.9076, 0.0612], ["O", "1a", 0.319, 0.1093, 0.5035], ["O", "1a", 0.3939, 0.173, 0.998], ["O", "1a", 0.4037, 0.7555, 0.5598], ["O", "1a", 0.4373, 0.5935, 0.2418], ["O", "1a", 0.4867, 0.6831, 0.8914], ["O", "1a", 0.5011, 0.3211, 0.1088], ["O", "1a", 0.5584, 0.405, 0.7557], ["O", "1a", 0.5916, 0.2458, 0.4351], ["O", "1a", 0.6052, 0.8249, 0.9974], ["O", "1a", 0.6826, 0.8942, 0.4854], ["O", "1a", 0.7477, 0.0928, 0.94], ["O", "1a", 0.7548, 0.5604, 0.4033], ["O", "1a", 0.8182, 0.003, 0.608], ["O", "1a", 0.8925, 0.4825, 0.6829], ["O", "1a", 0.9093, 0.063, 0.2513], ["O", "1a", 0.9401, 0.7485, 0.0889], ["O", "1a", 0.9948, 0.6102, 0.819]], "relaxed_in": "r²SCAN+U (U = 2.3 eV on Co and 2.5 eV on Fe)", "before_relaxation": {"source": "a calculated one from the Alexandria database", "space_group": "R3", "cell": {"a": 8.675, "c": 20.607}, "sites": [["Co", "3a", 0, 0, 0], ["Co", "3a", 0, 0, 0.4942], ["Fe", "3a", 0, 0, 0.1408], ["Fe", "3a", 0, 0, 0.3498], ["Fe", "3a", 0, 0, 0.6389], ["Sn", "3a", 0, 0, 0.852], ["P", "9b", 0.0041, 0.7072, 0.2448], ["P", "9b", 0.0349, 0.3668, 0.4108], ["O", "9b", 0.0063, 0.209, 0.8076], ["O", "9b", 0.0092, 0.1767, 0.4208], ["O", "9b", 0.0134, 0.8094, 0.3059], ["O", "9b", 0.0138, 0.8322, 0.9227], ["O", "9b", 0.1402, 0.6769, 0.8501], ["O", "9b", 0.1432, 0.4666, 0.3518], ["O", "9b", 0.1665, 0.4874, 0.7354], ["O", "9b", 0.1668, 0.6786, 0.2347]]}}, "values": {"formation_energy_eV_per_atom": -2.123, "energy_above_hull_meV_per_atom": 46, "band_gap_eV": 0.0, "states_at_fermi_level_per_eV_per_atom": 0.23, "unenhanced_sommerfeld_coefficient_mJ_per_K2_per_mol_of_atoms": 0.54, "density_g_per_cm3": 3.7, "volume_Å3_per_atom": 12.16, "magnetic_order": "ferrimagnetic", "kind_of_order_is_decided_in_this_method": false, "net_moment_μB_per_formula_unit": 2.0, "formation_energy_with_spin_orbit_eV_per_atom": -2.122, "band_gap_with_spin_orbit_eV": 0.0, "states_at_fermi_level_with_spin_orbit_per_eV_per_atom": 0.23, "dimensions_of_bonding": 3, "is_polar": true, "nearest_neighbours_Å": {"P–O": 1.51, "Fe–O": 1.91, "Sn–O": 1.98, "Co–O": 2.08}, "neighbours": {"Co1": "6 O at 2.09 to 2.14 Å", "Co2": "6 O at 2.08 to 2.20 Å", "Fe1, Fe2 and Fe3": "6 O at 1.91 to 2.11 Å [FeO₆ octahedron, uneven bonds, angles 75 to 101°]", "Sn": "6 O (3 at 1.98 and 3 at 2.07 Å) [SnO₆ octahedron, angles 78 to 101°]", "P1, P2, P3, P4, P5 and P6": "4 O at 1.51 to 1.57 Å", "O1, O4, O5, O8, O9, O13, O16, O20 and O24": "1 P at 1.51 Å and 1 Fe at 1.91 to 1.92 Å (P–O–Fe 149 to 156°)", "O2, O3, O6, O7, O11, O15, O18, O22 and O23": "1 P at 1.54 to 1.55 Å, 1 Fe at 2.06 to 2.11 Å and 1 Co at 2.08 to 2.14 Å", "O10, O14 and O19": "1 P at 1.57 Å, 1 Sn at 2.07 Å and 1 Co at 2.19 to 2.20 Å", "O12, O17 and O21": "1 P at 1.53 Å and 1 Sn at 1.98 Å (P–O–Sn 149 to 151°)"}, "shortest_distances_of_other_pairs_Å": {"Co–Fe": 2.9, "Co–Sn": 3.0}, "lowest_mixture_of_other_formulas": [{"formula": "Co3Fe4(PO4)6", "space_group": "P-1", "share_of_atoms": 0.685, "formation_energy_eV_per_atom": -2.156, "structure_is_from": "the Materials Project"}, {"formula": "SnP2O7", "space_group": "P-1", "share_of_atoms": 0.232, "formation_energy_eV_per_atom": -2.341, "structure_is_from": "the Materials Project"}, {"formula": "FePO4", "space_group": "P-1", "share_of_atoms": 0.056, "formation_energy_eV_per_atom": -2.197, "structure_is_from": "the Materials Project"}, {"formula": "SnO2", "space_group": "P4_2/mnm", "share_of_atoms": 0.014, "formation_energy_eV_per_atom": -1.968, "structure_is_from": "the Materials Project"}, {"formula": "O2", "share_of_atoms": 0.014}], "energy_above_that_mixture_meV_per_atom": 46}, "notes_on_the_results": {"notes": ["The crystal's structure is within 0.1 Å of space group R3.", "The crystal's relaxation began in space group R3 with 36 atoms in the primitive cell, and didn't keep that symmetry.", "Through its 6 O, Co1 shares faces with 2 Fe, and corners with 6 P. Through its 6 O, Co2 shares faces with 1 Fe and 1 Sn, and corners with 6 P. Through its 6 O, each Fe shares a face with 1 Co, and corners with 6 P. Through its 6 O, Sn shares a face with 1 Co, and corners with 6 P. Through its 4 O, each P shares corners with 2 Co, 3 Fe and 1 Sn.", "The FePO₄ in the mixture lies 17 meV per atom below a measured form, which is in space group P3_121 (COD 1518115).", "No other structure of this formula was found to lie lower.", "The magnetic order is undecided, since the lowest states are too close to rank with confidence.", "Occupations of the d shells' natural orbitals, out of 1 for each spin, with U = 2.3 eV on Co and 2.5 eV on Fe: Co2, majority 1.00 × 4, 0.99 and minority 0.99, 0.96, 0.10, 0.09, 0.03; Co1, majority 1.00 × 3, 0.99 × 2 and minority 0.99, 0.71, 0.15, 0.11, 0.05; Fe2, majority 1.00, 0.99 × 4 and minority 0.22, 0.21, 0.10 × 2, 0.07; Fe1, majority 1.00, 0.99 × 3, 0.98 and minority 0.22, 0.21, 0.11 × 2, 0.08. Other sites are left out.", "The electrons with a U may settle in several states, and this is the lowest that a search found in this cell. The orbitals with a U have less symmetry than the starting structure, and the atoms were free to follow.", "Any gap is under 0.05 eV. Its Fermi level lies about 0.1 eV below a gap of about 2.4 eV, with 1 hole between them for every 36 atoms. A functional without exact exchange, or a high symmetry, can spread out a carrier that the real crystal traps.", "The crystal comes out as a metal with its U, which suits insulators: a U favours moments, and an order of charges or orbitals that would open a gap can be missed."]}, "run_times": {"relaxation_and_ground_state": ["The learned potential PET-OMat, first guess at the structure, which DFT may not use (36 atoms): 14 s on 4 vCPUs (AMD EPYC).", "r²SCAN+U single point (36 atoms, 3×3×3 k-mesh, spin-polarised): 47 s on 16 vCPUs (AMD EPYC).", "r²SCAN+U search for the lowest filling of the orbitals, 3 runs (36 atoms, spin-polarised, light settings): from 7.5 min (8 k-points) to 35 min (9 k-points) on 4 vCPUs (Intel Xeon), summing to 65 min.", "r²SCAN+U single point, 52 runs: from 29 s (36 atoms, 3×3×3 k-mesh, spin-polarised, light settings) to 7.9 min (72 atoms, 108 k-points, spin-polarised) on 16 vCPUs (AMD EPYC), summing to 80 min.", "r²SCAN+U relaxation, 13 runs (spin-polarised): from 3.3 min (36 atoms, 6×6×6 k-mesh, 2 steps) to 18 min (72 atoms, 60 k-points, 9 steps) on 16 vCPUs (AMD EPYC), summing to 96 min.", "r²SCAN+U single point with band energies, 2 runs (36 atoms, 6×6×6 k-mesh, spin-polarised): 3.4 min (bands at 67 k-points) and 5.8 min (bands at 260 k-points) on 16 vCPUs (AMD EPYC).", "r²SCAN+U single point with density of states (36 atoms, 60 k-points, 480-point k-mesh for the density of states, spin-polarised): 6.8 min on 16 vCPUs (AMD EPYC).", "r²SCAN+U+SOC single point with density of states (36 atoms, 60 k-points, 480-point k-mesh for the density of states): 1.8 h on 16 vCPUs (AMD EPYC).", "Together these used 85 vCPU-hours."]}}